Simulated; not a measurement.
{"formula": "Sr3Ca2Bi3", "space_group": "P6_3/mcm", "property": "a calculation that gave no result", "of": {"calculation": "magnetocrystalline anisotropy", "settings": {"functional": "r2SCAN", "self-consistent": false}}, "method": {"name": "magnetocrystalline anisotropy, for the crystal as relaxed in r²SCAN+rVV10", "program": "dft"}, "caution": "The crystal's structure or ground state is in some doubt; see the notes after the results.", "structure": {"cell": {"a": 9.513, "c": 7.194}, "sites": [["Sr", "6g", 0.252, 0, 0.25], ["Ca", "4d", "1/3", "2/3", 0], ["Bi", "6g", 0.6069, 0, 0.25]], "relaxed_in": "r²SCAN+rVV10", "starting_structure": "a calculated one, made by putting other elements into a structure from the Materials Project or the Crystallography Open Database and relaxing it with the learned potential PET-OMat"}, "ground_state": {"method": "r²SCAN+rVV10", "program": "dft", "energy_above_hull_meV_per_atom": 14, "magnetic_order": "ferromagnetic", "kind_of_order_is_decided_in_this_method": false}, "notes_on_the_results": {"notes": ["The anisotropy is not settled, since the spins' response to spin–orbit coupling could not be solved.", "The remaining notes are on the crystal's structure and ground state.", "The magnetic order is undecided, since a rougher run with opposed spins, which are slight within the atomic spheres, ended near or below parallel spins and wasn't followed up. DFT often gives a metal weak moments that the real one lacks, so this one's may not be real.", "The ground state's bands, in r²SCAN+rVV10, touch or overlap only slightly, and that functional can close a real gap."]}, "run_times": {"this_calculation": ["r²SCAN single point with force-theorem magnetic anisotropy, stopped by an error (16 atoms, 96 k-points, spin-polarised): 2.7 min on 16 vCPUs (Intel Xeon)."]}}